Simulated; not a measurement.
{"series": "recombinative desorption, as the site's atoms change (reaction: H* + H* → H₂(g); crystal: Si₀.₇₅Ge₀.₂₅; face: (001)-2×1; cover of the other sites: H; site: neighbouring atoms of two dimers in one row; strain: that of growth on Si)", "what_changes": "the site's atoms", "about": "These values are gathered from the members' own records, and the series may have further members that aren't given here. A pair of members is compared in the methods that have both. The methods disagree on it if two put it in opposite orders, each by more than any stated margin, and it's otherwise too close to tell if one is within that margin. Signs are counted likewise. A percentage is null where the mean size is within the margin. Agreement between methods doesn't show that they're right.", "quantities": [{"quantity": "the barrier from the lowest earlier minimum on the surface to the saddle, in eV", "methods_and_checks": ["Plane-wave PAW DFT on slabs in the DFT code, with no zero-point terms. A learned potential proposed the structures, r²SCAN+rVV10 converged them, and any other method is a single point on those. This sort of step missed our check against measurements. Against 6 measured barriers to the desorption of H₂ from Si, Ge and diamond, and of HCl and HBr from Ge, with zero-point terms added and the lowest of our mechanisms for each, r²SCAN+rVV10 was off by 0.33 eV on average (15% of their mean size), and too high in 4. On the same structures the error was 0.34 eV (15%) in HSE06-D3(BJ), 0.43 eV (19%) in rev-vdW-DF2, 0.49 eV (21%) in RPBE. Of 8 differences over 0.3 eV between those cases, r²SCAN+rVV10 had the right sign in 8, and was off by 0.63 eV (39%) on average. Most of the references rest on desorption peaks with an assumed prefactor, and are uncertain by about 15%. The largest misses, on diamond, are each for one mechanism. RPBE has no dispersion term, so can put a state that dispersion binds, as it does a large adsorbed molecule, far too high. The methods' agreement is therefore also counted without it."], "members": [{"member": "at neighbouring atoms of two dimers in one row (Ge–H and Ge–H)", "r²SCAN+rVV10": 1.69, "HSE06-D3(BJ)": 1.73, "rev-vdW-DF2": 1.35, "RPBE": 1.4}, {"member": "at neighbouring atoms of two dimers in one row (Si–H and Ge–H)", "r²SCAN+rVV10": 2.03, "HSE06-D3(BJ)": 2.03, "rev-vdW-DF2": 1.74, "RPBE": 1.78}, {"member": "at neighbouring atoms of two dimers in one row (Si–H and Si–H)", "r²SCAN+rVV10": 2.35, "HSE06-D3(BJ)": 2.32, "rev-vdW-DF2": 2.1, "RPBE": 2.14, "ωB97M-V": 2.83}], "agreement": {"margin": 0.03, "all methods but RPBE": {"on_each_member's_sign": {"agree": 3, "disagree": 0}, "on_each_pair's_order": {"agree": 3, "disagree": 0}}, "all methods": {"on_each_member's_sign": {"agree": 3, "disagree": 0}, "on_each_pair's_order": {"agree": 3, "disagree": 0}}, "HSE06-D3(BJ) against r²SCAN+rVV10": {"on_each_member's_sign": {"agree": 3, "disagree": 0}, "on_each_pair's_order": {"agree": 3, "disagree": 0}, "mean_difference": 0.00333, "mean_absolute_difference_as_percent_of_the_mean_size": 1.2, "mean_absolute_difference_in_changes_between_members_as_percent_of_their_mean_size": 10.6}, "rev-vdW-DF2 against r²SCAN+rVV10": {"on_each_member's_sign": {"agree": 3, "disagree": 0}, "on_each_pair's_order": {"agree": 3, "disagree": 0}, "mean_difference": -0.293, "mean_absolute_difference_as_percent_of_the_mean_size": 14.5, "mean_absolute_difference_in_changes_between_members_as_percent_of_their_mean_size": 13.6}, "RPBE against r²SCAN+rVV10": {"on_each_member's_sign": {"agree": 3, "disagree": 0}, "on_each_pair's_order": {"agree": 3, "disagree": 0}, "mean_difference": -0.25, "mean_absolute_difference_as_percent_of_the_mean_size": 12.4, "mean_absolute_difference_in_changes_between_members_as_percent_of_their_mean_size": 12.1}}}, {"quantity": "the largest rise on the whole way from the reactants to the products, any desorption included, in eV", "methods_and_checks": ["Plane-wave PAW DFT on slabs in the DFT code, with no zero-point terms. A learned potential proposed the structures, r²SCAN+rVV10 converged them, and any other method is a single point on those. This sort of step missed our check against measurements. Against 6 measured barriers to the desorption of H₂ from Si, Ge and diamond, and of HCl and HBr from Ge, with zero-point terms added and the lowest of our mechanisms for each, r²SCAN+rVV10 was off by 0.33 eV on average (15% of their mean size), and too high in 4. On the same structures the error was 0.34 eV (15%) in HSE06-D3(BJ), 0.43 eV (19%) in rev-vdW-DF2, 0.49 eV (21%) in RPBE. Of 8 differences over 0.3 eV between those cases, r²SCAN+rVV10 had the right sign in 8, and was off by 0.63 eV (39%) on average. Most of the references rest on desorption peaks with an assumed prefactor, and are uncertain by about 15%. The largest misses, on diamond, are each for one mechanism. RPBE has no dispersion term, so can put a state that dispersion binds, as it does a large adsorbed molecule, far too high. The methods' agreement is therefore also counted without it."], "members": [{"member": "at neighbouring atoms of two dimers in one row (Ge–H and Ge–H)", "r²SCAN+rVV10": 1.73, "HSE06-D3(BJ)": 1.79, "rev-vdW-DF2": 1.54, "RPBE": 1.42}, {"member": "at neighbouring atoms of two dimers in one row (Si–H and Ge–H)", "r²SCAN+rVV10": 2.05, "HSE06-D3(BJ)": 2.09, "rev-vdW-DF2": 1.91, "RPBE": 1.79}, {"member": "at neighbouring atoms of two dimers in one row (Si–H and Si–H)", "r²SCAN+rVV10": 2.35, "HSE06-D3(BJ)": 2.37, "rev-vdW-DF2": 2.27, "RPBE": 2.14, "ωB97M-V": 2.83}], "agreement": {"margin": 0.03, "all methods but RPBE": {"on_each_member's_sign": {"agree": 3, "disagree": 0}, "on_each_pair's_order": {"agree": 3, "disagree": 0}}, "all methods": {"on_each_member's_sign": {"agree": 3, "disagree": 0}, "on_each_pair's_order": {"agree": 3, "disagree": 0}}, "HSE06-D3(BJ) against r²SCAN+rVV10": {"on_each_member's_sign": {"agree": 3, "disagree": 0}, "on_each_pair's_order": {"agree": 3, "disagree": 0}, "mean_difference": 0.04, "mean_absolute_difference_as_percent_of_the_mean_size": 2.0, "mean_absolute_difference_in_changes_between_members_as_percent_of_their_mean_size": 6.5}, "rev-vdW-DF2 against r²SCAN+rVV10": {"on_each_member's_sign": {"agree": 3, "disagree": 0}, "on_each_pair's_order": {"agree": 3, "disagree": 0}, "mean_difference": -0.137, "mean_absolute_difference_as_percent_of_the_mean_size": 6.7, "mean_absolute_difference_in_changes_between_members_as_percent_of_their_mean_size": 17.7}, "RPBE against r²SCAN+rVV10": {"on_each_member's_sign": {"agree": 3, "disagree": 0}, "on_each_pair's_order": {"agree": 3, "disagree": 0}, "mean_difference": -0.26, "mean_absolute_difference_as_percent_of_the_mean_size": 12.7, "mean_absolute_difference_in_changes_between_members_as_percent_of_their_mean_size": 16.1}}}, {"quantity": "the reaction energy, in eV", "methods_and_checks": ["Plane-wave PAW DFT on slabs in the DFT code, with no zero-point terms. A learned potential proposed the structures, r²SCAN+rVV10 converged them, and any other method is a single point on those. This sort of step missed our check against measurements. Against 6 measured barriers to the desorption of H₂ from Si, Ge and diamond, and of HCl and HBr from Ge, with zero-point terms added and the lowest of our mechanisms for each, r²SCAN+rVV10 was off by 0.33 eV on average (15% of their mean size), and too high in 4. On the same structures the error was 0.34 eV (15%) in HSE06-D3(BJ), 0.43 eV (19%) in rev-vdW-DF2, 0.49 eV (21%) in RPBE. Of 8 differences over 0.3 eV between those cases, r²SCAN+rVV10 had the right sign in 8, and was off by 0.63 eV (39%) on average. Most of the references rest on desorption peaks with an assumed prefactor, and are uncertain by about 15%. The largest misses, on diamond, are each for one mechanism. RPBE has no dispersion term, so can put a state that dispersion binds, as it does a large adsorbed molecule, far too high. The methods' agreement is therefore also counted without it."], "members": [{"member": "at neighbouring atoms of two dimers in one row (Ge–H and Ge–H)", "r²SCAN+rVV10": 1.73, "HSE06-D3(BJ)": 1.79, "rev-vdW-DF2": 1.54, "RPBE": 1.4}, {"member": "at neighbouring atoms of two dimers in one row (Si–H and Ge–H)", "r²SCAN+rVV10": 2.05, "HSE06-D3(BJ)": 2.09, "rev-vdW-DF2": 1.91, "RPBE": 1.77}, {"member": "at neighbouring atoms of two dimers in one row (Si–H and Si–H)", "r²SCAN+rVV10": 2.34, "HSE06-D3(BJ)": 2.37, "rev-vdW-DF2": 2.27, "RPBE": 2.12, "ωB97M-V": 2.75}], "agreement": {"margin": 0.03, "all methods but RPBE": {"on_each_member's_sign": {"agree": 3, "disagree": 0}, "on_each_pair's_order": {"agree": 3, "disagree": 0}}, "all methods": {"on_each_member's_sign": {"agree": 3, "disagree": 0}, "on_each_pair's_order": {"agree": 3, "disagree": 0}}, "HSE06-D3(BJ) against r²SCAN+rVV10": {"on_each_member's_sign": {"agree": 3, "disagree": 0}, "on_each_pair's_order": {"agree": 3, "disagree": 0}, "mean_difference": 0.0433, "mean_absolute_difference_as_percent_of_the_mean_size": 2.1, "mean_absolute_difference_in_changes_between_members_as_percent_of_their_mean_size": 4.9}, "rev-vdW-DF2 against r²SCAN+rVV10": {"on_each_member's_sign": {"agree": 3, "disagree": 0}, "on_each_pair's_order": {"agree": 3, "disagree": 0}, "mean_difference": -0.133, "mean_absolute_difference_as_percent_of_the_mean_size": 6.5, "mean_absolute_difference_in_changes_between_members_as_percent_of_their_mean_size": 19.7}, "RPBE against r²SCAN+rVV10": {"on_each_member's_sign": {"agree": 3, "disagree": 0}, "on_each_pair's_order": {"agree": 3, "disagree": 0}, "mean_difference": -0.277, "mean_absolute_difference_as_percent_of_the_mean_size": 13.6, "mean_absolute_difference_in_changes_between_members_as_percent_of_their_mean_size": 18.0}}}]}